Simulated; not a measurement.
{"formula": "ErBiW2O9", "space_group": "Pnma", "property": "relaxed structure and ground state", "method": {"name": "vdW-DF-cx", "program": "VASP 6.6.1", "in_general": "The crystal is relaxed with density functional theory in VASP, a plane-wave PAW code, using vdW-DF-cx, a nonlocal van der Waals functional, with spin. DFT starts from a learned potential's guess (PET-MAD or PET-OMat) where that lies near the starting structure, and from the starting structure too where the guess goes far. A few collinear magnetic orders are tried wherever a moment survives, and the relaxation keeps the starting symmetry unless such an order lowers it. All this is at 0 K, for perfectly ordered crystals, without zero-point energy, spin–orbit coupling or a Hubbard U. VASP gives the energies, forces and stresses, and our own optimiser moves the atoms and the cell, with the stress corrected for the finite cutoff.", "caveats": ["Holding 4f in the core can leave false steps in formation energy against La and Lu, which keep it in the valence. We haven't measured them in vdW-DF-cx. A frozen 4f shell overstates the lanthanides' contraction. In our r²SCAN tests against measured cells, insulators' volumes were typically 2% too large with Pr or Nd and 1 to 2% too small with Dy to Tm, against 0.5% too large with Y, La or Lu.", "Spin–orbit coupling, which is left out, may narrow this gap. In our tests on 266 insulators with bismuth, pooled over methods from PBE and r²SCAN to hybrids and G₀W₀, it took 0.45 eV off the gap in the median, and up to 1.7.", "Our PAW files hold the 4f electrons of Er in the core, as those of a trivalent ion, so its 4f moments and levels are left out unless a method treats that shell by name."]}, "notes": ["Er is calculated as trivalent, with its 4f electrons held in the core, so their moment and levels are left out.", "Holding 4f in the core can leave false steps in formation energy against La and Lu, which keep it in the valence. We haven't measured them in vdW-DF-cx. A frozen 4f shell overstates the lanthanides' contraction. In our r²SCAN tests against measured cells, insulators' volumes were typically 2% too large with Pr or Nd and 1 to 2% too small with Dy to Tm, against 0.5% too large with Y, La or Lu."], "values": {"volume_Å3_per_atom": 13.53, "density_g_per_cm3": 8.38, "formation_energy_eV_per_atom": -2.408, "band_gap_eV": 2.69, "least_direct_gap_eV": 2.99, "magnetic_order_without_4f_moments": "none"}, "structure": {"cell": {"a": 31.908, "b": 5.627, "c": 3.919}, "sites": [["Er", "4c", 0.1677, 0.25, 0.2412], ["Bi", "4c", 0.0281, 0.25, 0.7722], ["W", "4c", 0.2938, 0.25, 0.2984], ["W", "4c", 0.4203, 0.25, 0.7907], ["O", "4c", 0.2385, 0.25, 0.2339], ["O", "4c", 0.2977, 0.25, 0.7563], ["O", "4c", 0.4265, 0.25, 0.2528], ["O", "8d", 0.0291, 0.5191, 0.2446], ["O", "8d", 0.1141, 0.4998, 0.2419], ["O", "8d", 0.1784, 0.0293, 0.7378]], "relaxed_in": "vdW-DF-cx", "starting_structure": "a calculated one from the Materials Project", "before_relaxation": {"space_group": "Pnma", "cell": {"a": 32.713, "b": 5.749, "c": 3.916}, "sites": [["Er", "4c", 0.1672, 0.25, 0.2399], ["Bi", "4c", 0.0267, 0.25, 0.7732], ["W", "4c", 0.2934, 0.25, 0.2684], ["W", "4c", 0.42, 0.25, 0.7629], ["O", "4c", 0.2382, 0.25, 0.2359], ["O", "4c", 0.2977, 0.25, 0.7479], ["O", "4c", 0.4267, 0.25, 0.2486], ["O", "8d", 0.0294, 0.5198, 0.2442], ["O", "8d", 0.1143, 0.5002, 0.2429], ["O", "8d", 0.1787, 0.0309, 0.7379]]}}, "notes_on_the_results": {"notes": ["Relaxed ErBiW₂O₉: space group Pnma, 52 atoms in the primitive cell, 13.53 Å³ per atom, 8.38 g/cm³", "Neighbours: Er has 7 O at 2.21 to 2.36 Å [2 more O at 3.02 Å]. Bi has 6 O (2 at 2.24, 2 at 2.39 and 2 at 2.56 Å). W1 has 5 O (4 at 1.78 to 1.82 and 1 at 2.13 Å) [WO₅ trigonal bipyramid]. W2 has 6 O (3 at 1.79 to 1.82 and 3 at 2.08 to 2.12 Å) [WO₆ octahedron, uneven bonds, angles 77 to 103°]. O1 and O5 have 1 W at 1.78 to 1.79 Å and 1 Er at 2.21 to 2.26 Å. O2 and O3 have 2 W (1 at 1.80 to 1.82 and 1 at 2.12 to 2.13 Å) (168 to 173° apart). O4 has 1 W at 2.08 Å and 3 Bi (1 at 2.24, 1 at 2.39 and 1 at 2.56 Å). O6 has 1 W at 1.82 Å and 2 Er at 2.33 and 2.36 Å. The shortest Bi–W distance is 3.45 Å, Er–W 3.53 Å, Bi–Bi 3.78 Å, Er–Er 3.92 Å and W–W 3.92 Å.", "Formation energy: −2.408 eV per atom, from hcp Er (space group P6_3/mmc), rhombohedral Bi (space group R-3m), bcc W (space group Im-3m) and O₂ molecules.", "Magnetism: no moments survive from a start with parallel spins. Er's 4f moment is left out, since its 4f electrons are held in the core.", "Band gap (vdW-DF-cx): 2.69 eV, indirect, from the zone-boundary point k = (0, 0.5, 0.5) to Γ. The least direct gap is 2.99 eV, at a point near k = (0, 0.22, 0). Spin–orbit coupling, which is left out, may narrow this gap. In our tests on 266 insulators with bismuth, pooled over methods from PBE and r²SCAN to hybrids and G₀W₀, it took 0.45 eV off the gap in the median, and up to 1.7. Here k is in the reciprocal axes of the conventional cell."]}, "run_times": {"this_calculation": ["The learned potential PET-OMat, first guess at the structure, which DFT may not use (52 atoms): 13 s on 4 vCPUs (AMD EPYC).", "VASP, vdW-DF-cx single point, 2 runs (52 atoms): 17 min (36 k-points) and 48 min (18 k-points, spin-polarised, light settings) on 32 vCPUs.", "The learned potential PET-OMat, finite-difference Hessian to precondition DFT's relaxation (52 atoms): 19 s on 4 vCPUs (AMD EPYC).", "VASP, vdW-DF-cx relaxation (52 atoms, 18 k-points, 9 steps): 99 min on 32 vCPUs (AMD EPYC).", "VASP, vdW-DF-cx single point with band energies (52 atoms, 20 k-points, bands at 92 k-points): 82 min on 32 vCPUs (Intel Xeon).", "Together these used 131 vCPU-hours."]}}